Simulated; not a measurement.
{"material": "amorphous Ge₇Te₅₅Se₃₈", "family": "infrared chalcogenide glasses", "design": {"base": "Te", "second": "Se", "second_percent": 38, "third": "Ge", "third_percent": 7, "fourth": null, "fourth_percent": 0}, "nominal_atomic_percent": {"Ge": 7.0, "Se": 38.0, "Te": 55.0}, "method": "One cell of this glass, which learned potentials quenched from the melt and DFT then relaxed. One cell's values scatter about the glass's. The melts were cooled under a load, which was chosen to bring six trial glasses near their measured densities. So fast a quench leaves more disorder than a real glass has, and the composition may really crystallise or unmix. VASP then calculated the cells in r²SCAN+rVV10 at one k-point, without spin. A cell counts as relaxed if no force is over 0.15 eV/Å. A learned potential proposes how the ions follow a strain or a field, and directions in which it slides are pinned. That can leave one cell's modulus a fifth too high. The moduli are Voigt's averages, an upper bound. Neighbours are counted within 0.4 Å of the sum of their covalent radii but not across four-membered rings, and their means are over the atoms. The mean bond length averages each kind of bond's median. The formation energy is from the elements' crystals and molecules, whose runs had their own cutoff and k-meshes, with no correction. The electrons' responses are plain r²SCAN's. The spectrum is of independent electrons on a finer mesh, with the empty bands raised by HSE06's shift. Tauc's line is fitted where α is 100,000 to 400,000 per cm. The index is at 1550 nm, from that spectrum alone. The index leaves out the defects' absorption, below the Tauc gap or under 0.25 eV in r²SCAN. A nearly gapless cell's index can be a fifth from the others'.", "check_against_measurements": {"summary": "Against measurements on chalcogenide films and glasses, this method's mean error, and its root-mean-square error in a change, were: density 3% low and 4% (32 cases, and 1 with no value); Young's modulus 14% low and 20% (32 cases); index 7% high and 11% (18 cases); dielectric constant κ 4% high and 24% (8 cases, and 2 with no value); Tauc gap 22% low and 29% (27 cases). Over amorphous materials of all sorts, they were 1% high and 2% for 50 bond lengths, and 1% high and 13% for 53 coordination numbers. Between like materials the Tauc gap did no better than predicting no change. There were too few cases to judge dielectric constant κ. No formation energy or thermal conductivity was compared.", "properties": {"density": {"bar": "met", "least_change_taken_as_resolved": "10%"}, "Young's modulus": {"bar": "missed, with an error in a change of 20%, against a bar of 13% and 44% for predicting no change", "least_change_taken_as_resolved": "22%"}, "refractive index": {"bar": "missed, with an error in a change of 11%, against a bar of 3.5% and 22% for predicting no change", "least_change_taken_as_resolved": "13%"}, "mean bond length": {"bar": "missed, with an error in a change of 2.7% among films, against a bar of 2% and 22% for predicting no change", "least_change_taken_as_resolved": "4%"}, "mean coordination number": {"bar": "missed, with an error in a change of 13% (15% among films), against a bar of 10% and 69% for predicting no change", "least_change_taken_as_resolved": "17%"}}, "failed": {"Tauc gap, between like materials": "an error in a change of 29%, against a bar of 9% and 24% for predicting no change"}}, "atoms_in_the_cell": {"Ge": 7, "Se": 38, "Te": 55}, "density_g_per_cm3": 5.142, "youngs_modulus_gpa": 14.164, "mean_coordination": 2.26, "mean_bond_length_angstrom": 2.617, "formation_energy_ev_per_atom": 0.039, "bulk_modulus_gpa": 13.573, "shear_modulus_gpa": 5.341, "failures": [], "structure_from_the_learned_potential": {"cubic_cell_side_angstrom": 15.066, "positions_angstrom": {"Ge": [[5.596, 14.165, 11.519], [4.89, 5.973, 3.232], [2.188, 6.36, 1.861], [1.626, 3.387, 14.557], [3.169, 12.934, 5.281], [6.812, 7.714, 12.573], [8.258, 11.874, 9.801]], "Se": [[2.07, 4.003, 9.574], [0.325, 5.575, 6.466], [2.893, 2.271, 12.893], [14.376, 5.696, 10.173], [10.004, 8.961, 2.848], [2.856, 4.73, 3.488], [8.72, 5.333, 14.506], [1.677, 11.12, 5.387], [12.671, 2.199, 1.877], [8.23, 13.784, 8.302], [4.197, 14.352, 9.613], [2.579, 5.552, 14.702], [14.608, 11.626, 15.053], [11.854, 5.911, 2.584], [2.189, 14.729, 6.474], [7.163, 1.337, 2.889], [14.585, 3.358, 13.483], [5.342, 9.935, 5.53], [10.331, 11.91, 10.958], [5.283, 12.195, 6.17], [12.863, 12.99, 14.239], [4.194, 13.853, 13.424], [3.416, 13.732, 2.999], [5.719, 7.648, 14.623], [7.945, 9.989, 8.525], [7.147, 5.528, 11.625], [6.797, 12.136, 11.672], [6.084, 4.651, 1.623], [0.04, 7.294, 1.896], [6.385, 6.432, 4.922], [9.689, 4.754, 5.653], [8.823, 8.957, 12.562], [3.881, 7.941, 2.341], [6.862, 1.149, 11.618], [5.384, 8.889, 11.015], [8.221, 12.398, 2.524], [1.563, 2.226, 1.574], [12.842, 2.406, 5.571]], "Te": [[13.342, 10.344, 3.71], [0.522, 12.924, 9.21], [5.167, 8.944, 7.908], [10.96, 13.478, 4.892], [3.048, 12.032, 9.771], [8.824, 3.335, 9.214], [12.566, 14.477, 10.709], [5.217, 2.492, 13.834], [11.817, 10.822, 9.121], [10.39, 7.596, 10.973], [7.682, 8.56, 1.486], [0.544, 11.785, 3.131], [0.51, 2.194, 8.728], [12.799, 8.815, 12.781], [9.334, 13.949, 13.964], [6.344, 3.562, 5.454], [13.855, 0.819, 13.997], [9.117, 1.551, 14.744], [0.466, 3.176, 6.015], [13.915, 4.494, 2.121], [5.583, 15.052, 0.133], [10.916, 2.567, 12.645], [13.845, 8.843, 7.404], [11.899, 5.915, 5.173], [1.096, 8.858, 9.023], [2.9, 7.277, 7.622], [13.928, 10.769, 10.95], [9.727, 1.888, 2.628], [12.61, 0.513, 8.156], [11.216, 4.822, 14.202], [0.861, 15.003, 0.639], [13.289, 13.447, 6.396], [6.438, 12.012, 0.719], [4.479, 3.103, 9.593], [5.499, 4.883, 7.797], [13.532, 0.714, 3.8], [8.262, 6.397, 9.49], [14.648, 7.994, 4.512], [12.498, 6.493, 8.665], [11.5, 3.603, 9.79], [9.366, 11.602, 6.254], [8.313, 5.84, 1.999], [1.355, 11.624, 13.095], [14.646, 6.854, 12.592], [8.961, 0.442, 10.051], [10.644, 12.705, 0.916], [7.127, 14.324, 4.35], [9.951, 2.161, 5.536], [3.029, 9.608, 14.026], [3.648, 1.59, 5.554], [3.096, 8.019, 11.739], [0.143, 14.748, 11.511], [4.059, 11.435, 2.077], [6.067, 0.879, 6.662], [10.125, 9.009, 5.37]]}}, "structure_relaxed_by_dft": {"cubic_cell_side_angstrom": 15.036, "positions_angstrom": {"Ge": [[5.582, 13.906, 11.529], [5.12, 5.993, 3.287], [2.341, 6.42, 2.074], [2.006, 3.375, 14.746], [2.995, 13.035, 5.31], [6.359, 7.59, 12.361], [8.18, 11.684, 9.751]], "Se": [[2.306, 3.818, 10.117], [0.595, 6.0, 6.793], [3.346, 2.394, 13.065], [13.756, 5.706, 9.926], [9.931, 9.079, 2.535], [3.049, 4.8, 3.703], [8.714, 5.08, 14.246], [1.499, 11.258, 5.39], [12.523, 2.289, 1.753], [8.093, 13.611, 8.272], [4.268, 14.198, 9.593], [2.784, 5.604, 14.905], [14.257, 11.339, 0.261], [11.863, 5.971, 2.86], [2.205, 14.969, 6.469], [6.975, 1.162, 2.711], [14.963, 3.386, 13.605], [5.623, 10.464, 5.448], [10.22, 11.693, 10.918], [5.012, 12.508, 6.472], [12.846, 13.032, 14.373], [4.1, 13.711, 13.362], [3.543, 13.792, 3.066], [5.501, 7.702, 14.516], [8.094, 9.676, 8.419], [6.173, 5.333, 11.522], [6.689, 11.794, 11.593], [6.067, 4.627, 1.539], [0.175, 7.324, 1.977], [6.841, 6.367, 4.792], [10.026, 4.965, 6.265], [8.516, 8.56, 12.056], [4.035, 8.003, 2.579], [6.982, 0.82, 11.758], [4.886, 8.803, 10.876], [8.078, 12.179, 2.609], [1.769, 2.192, 1.777], [12.664, 2.528, 5.511]], "Te": [[13.276, 10.347, 3.701], [0.641, 13.029, 9.011], [5.713, 9.177, 7.618], [11.117, 13.487, 4.844], [2.996, 11.899, 9.818], [8.407, 2.901, 9.364], [12.634, 14.559, 10.73], [5.672, 2.177, 14.08], [11.844, 10.958, 8.973], [9.757, 6.586, 10.916], [7.64, 8.476, 1.308], [0.473, 11.839, 2.964], [0.382, 2.471, 9.017], [12.713, 8.769, 12.617], [9.201, 13.816, 13.966], [6.661, 3.536, 5.416], [14.152, 0.901, 14.003], [9.13, 1.56, 14.538], [0.952, 3.52, 6.524], [13.776, 4.571, 1.99], [5.539, 14.653, 0.22], [11.516, 2.871, 12.141], [14.12, 9.308, 7.356], [12.202, 6.113, 5.419], [1.119, 8.852, 9.419], [2.734, 7.252, 7.71], [13.84, 10.792, 11.027], [9.48, 1.876, 2.211], [12.658, 0.621, 8.158], [11.3, 4.988, 13.88], [1.174, 15.026, 0.643], [13.412, 13.601, 6.393], [6.262, 11.51, 0.883], [4.325, 2.766, 9.016], [5.029, 4.903, 7.29], [13.403, 0.895, 3.73], [7.465, 5.874, 9.386], [14.737, 8.112, 4.528], [12.375, 7.624, 8.911], [11.05, 3.856, 9.54], [9.558, 11.577, 6.153], [8.381, 5.676, 1.732], [1.094, 11.613, 13.439], [14.38, 6.663, 12.31], [9.059, 0.126, 10.075], [10.639, 12.714, 0.908], [7.26, 14.142, 4.178], [10.018, 2.484, 5.565], [2.961, 9.681, 14.166], [3.795, 1.33, 5.003], [2.744, 7.889, 11.913], [0.29, 14.692, 11.408], [3.646, 11.326, 2.019], [6.068, 0.948, 6.539], [10.257, 9.085, 5.069]]}}, "run_times": ["melt and quench on a learned NEP in LAMMPS, and an anneal on PET-MAD-S 1.6, 6 runs (100 atoms): 1,054 to 1,641 s each on 4 vCPUs (AMD EPYC).", "r²SCAN+rVV10 relaxation in VASP, 6 runs (100 atoms): 1,083 to 4,272 s each on 16 vCPUs (AMD EPYC, Intel Xeon).", "a step, with no result, 4 runs: 128 to 287 s each on 16 vCPUs (AMD EPYC).", "r²SCAN+rVV10 elastic constants in VASP, 6 runs (100 atoms): 1,410 to 2,484 s each on 16 vCPUs (AMD EPYC).", "HSE06 levels in VASP, 4 runs (100 atoms): 193 to 305 s each on 16 vCPUs (AMD EPYC, Intel Xeon).", "r²SCAN optical spectrum in VASP, 4 runs (100 atoms): 527 to 966 s each on 16 vCPUs (AMD EPYC, Intel Xeon)."]}